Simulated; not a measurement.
{"formula": "TaAl3", "space_group": "I4/mmm", "property": "barrier to an atom's migration", "of": {"atom": "Al", "mechanism": "vacancy", "path": "the easiest that leads in all three directions"}, "method": {"name": "r²SCAN in a supercell, on paths from nudged elastic bands in the learned potential PET-MAD", "program": "The DFT code, with UPET 0.3.1 and ASE 3.30 for the paths", "known_error": "For vacancies in eight pure metals in our tests, plain r²SCAN missed measured barriers by 0.12 eV on average."}, "notes": ["The barrier is the least energy, above the lowest form of one isolated vacancy, at which the hops that were found join into one network in three directions. The energy to make the vacancy, its binding to other defects, and zero-point motion are left out.", "The supercell has 64 atoms and repeats every 10.8 Å, with the crystal's lattice held. The vacancy is neutral, since the crystal is a metal.", "The potential's own values and the size corrections come from structures that the learned potential PET-MAD relaxed and DFT didn't. The potential was trained on r²SCAN.", "Each energy has its own size correction, for the strain between the defect and its periodic copies, which the potential finds in a cell of 320 atoms.", "An element's sites are numbered in the order in which the structure lists them.", "Fixed settings of the search for hops, unless a run says otherwise: BFGS relaxes the defect's forms to 0.015 eV/Å or for 150 steps, whichever comes first. A band starts with 5 to 9 images between its ends, and has springs of 1 eV/Å² and the improved tangent. FIRE moves it to 0.3 eV/Å or for 25 steps, and then, with its top image climbing and looser limits for the others, to 0.04 eV/Å or for 80 steps. A band that passes a resting place is split there. A top image that hasn't settled is then moved on its own, by BFGS. A hop is given up if its ends relax to other places, if over 0.12 eV/Å is left on its top image, or if an atom jumps over 2.2 Å between images. In a larger cell BFGS relaxes each form and saddle to 0.01 eV/Å or for 110 steps, with a saddle kept from moving along its band. Any band still running 120 minutes into the search is stopped, and so is any relaxation at 180 minutes.", "Fixed settings of DFT's correction of a hop: it takes up to 10 quasi-Newton steps, which start from the potential's force constants and move no atom over 0.2 Å. They end once the next is predicted to change the energy by under 0.02 eV, or 0.06 after the last that is allowed, and that change is added. A saddle whose first forces reach 0.15 eV/Å (rms) is also tested by a step off it, if any step is left.", "The values leave out spin–orbit coupling."], "caution": "Some of these results are doubtful; see the notes after them.", "values": {"barrier_in_all_three_directions_eV": 1.39, "hops_calculated_in_DFT": [{"between": "Al1 and Al2", "length_Å": 2.86, "direction": "along ⟨201⟩", "saddle_above_the_lowest_form_eV": 1.39}], "neighbours_of_the_moving_atom": {"at_the_limiting_saddle": "3 Al at 2.45 to 2.77 Å and 2 Ta at 2.64 Å", "nearest_other_atom_there": "Ta at 3.11 Å", "nearest_Al_there_had_they_not_moved": "2.26 to 2.83 Å", "nearest_Al_when_it_is_on_its_lattice_site": "8 at 2.71 to 2.86 Å"}, "size_correction_in_the_barrier_eV": 0.05, "by_the_learned_potential_alone": {"barrier_in_all_three_directions_eV": 1.33, "energies_along_the_limiting_hop_without_size_correction_eV": [0.0, 0.38, 1.01, 1.28, 0.99, 0.59, 0.32], "limiting_hop_bows_by_Å": 0.2}}, "structure": {"cell": {"a": 3.836, "c": 8.504}, "sites": [["Ta", "2a", 0, 0, 0], ["Al", "2b", 0, 0, 0.5], ["Al", "4d", 0, 0.5, 0.25]], "relaxed_in": "r²SCAN", "starting_structure": "a measured one from the Crystallography Open Database"}, "ground_state": {"method": "r²SCAN", "program": "dft", "energy_above_hull_meV_per_atom": 0, "magnetic_order": "none"}, "notes_on_the_results": {"notes": ["As the potential relaxes it, without DFT, the vacancy is lowest at Al1. It is 0.31 eV higher at Al2.", "For the vacancy, DFT's energy is that of a structure which the potential relaxed and DFT didn't, since DFT's forces on it were already small. Only hops between Al's own sites were tried, though in an alloy a path through another element's may be lower.", "On the potential's vacancy and saddle, r²SCAN found forces of 0.07 eV/Å (rms). Relaxing the saddle in r²SCAN moved atoms by up to 0.07 Å. That took 1 step for the saddle.", "The easiest path, which crosses the crystal in the ab plane, takes 1.19 eV, by a calculation that rests partly on structures which only the potential relaxed.", "In the supercell the potential has 1.17 eV for the saddle that limits its own easiest path, and on the same structures, with no atom moved, a second potential, PET-OMat, has 1.06 eV.", "The search follows a limited number of forms and hops, and can miss a lower path. Of 4 candidate hops, 2 were followed to a saddle."]}, "run_times": {"this_property": ["The learned potential PET-MAD, relaxations and nudged elastic bands for a vacancy's hops (63 atoms, at least 2 paths, minima and saddles relaxed again with 319 atoms): 1.8 min on 16 vCPUs (AMD EPYC).", "The learned potential PET-MAD, finite-difference Hessian to precondition DFT's steps, 2 runs (63 atoms): 36 to 43 s each on 4 vCPUs.", "r²SCAN single point, 3 runs (63 atoms, 75 k-points): 12 to 48 s each on 16 vCPUs (AMD EPYC), summing to 1.8 min.", "Together these used 62 vCPU-minutes."]}}